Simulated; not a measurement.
{"formula": "Zr3Fe4As4", "space_group": "Pm", "property": "Bader charges", "method": {"name": "r²SCAN, with Bader's analysis of the density", "program": "our DFT code", "known_error": "In our tests on over 100 crystals, our DFT code's and VASP's mean charges of an element differed by 0.01 e in the median, and by about 0.3 e at most, in perchlorates, where our DFT code's match a calculation with all the electrons."}, "notes": ["Sites are numbered by element in the order of the structure's list, and are given only where an element's atoms differ by 0.05 e or more.", "A Bader charge is not an oxidation state: in a salt it's usually smaller, and in an alloy it also counts how the atoms share the space.", "Our own script averages the atoms' charges, and gives any maximum of the density on a bond between two like atoms of a non-metal or metalloid to those atoms.", "Electrons between the atoms, as in an electride, count as an atom's unless the density has a maximum there.", "The remaining notes are on the crystal's structure and ground state.", "r²SCAN puts the magnetic metals Cr, Fe and Co too low in energy beside many of their compounds, so one that has been made can seem unstable, most of all where that element is among its competing phases.", "r²SCAN can give a metal moments that are too large, or that the real one lacks, and can choose the wrong order."], "values": {"mean_charges_e": {"Zr": 1.5, "Fe": 0.15, "As": -1.27}, "charges_of_unlike_sites_e": {"Zr1": 1.54, "Zr2": 1.44, "Zr3": 1.51, "Fe1": 0.19, "Fe2": 0.2, "Fe3": 0.1, "Fe4": 0.09, "As1": -1.15, "As2": -1.07, "As3": -1.33, "As4": -1.54}, "mean_basin_volumes_Å3": {"Zr": 14.3, "Fe": 13.4, "As": 22.4}}, "structure": {"cell": {"a": 6.549, "b": 3.722, "c": 7.633, "beta": 89.94}, "sites": [["Zr", "1a", 0, 0, 0], ["Zr", "1a", 0.4917, 0, 0.8404], ["Zr", "1b", 0.5833, 0.5, 0.4938], ["Fe", "1a", 0.4387, 0, 0.2258], ["Fe", "1a", 0.9173, 0, 0.6165], ["Fe", "1b", 0.1756, 0.5, 0.717], ["Fe", "1b", 0.6698, 0.5, 0.1235], ["As", "1a", 0.2749, 0, 0.5184], ["As", "1a", 0.8136, 0, 0.3076], ["As", "1b", 0.2941, 0.5, 0.0512], ["As", "1b", 0.7977, 0.5, 0.8076]], "relaxed_in": "r²SCAN", "starting_structure": "a calculated one from the Open Quantum Materials Database"}, "ground_state": {"method": "r²SCAN", "program": "our DFT code", "energy_above_hull_meV_per_atom": 104, "magnetic_order": "antiferromagnetic"}, "run_times": {"this_property": ["Our DFT code, r²SCAN single point with Bader charges (22 atoms, 240 k-points, spin-polarised): 4.5 min on 16 vCPUs (AMD EPYC)."]}}